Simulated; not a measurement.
{"formula": "Ga3AlN4", "space_group": "P-43m", "property": "shifts of the vibrations at Γ with pressure", "method": {"name": "harmonic modes at Γ, from force constants by perturbation theory in r²SCAN, in cells with 2% less and more volume, with the shape and atoms relaxed", "program": "The DFT code, with our own scripts for the modes and their slopes", "known_error": "In our tests on 14 insulators without moments, half of 62 measured slopes, all under 10 cm⁻¹ per GPa, were met within 0.4, and nine in ten within 1.1."}, "notes": ["A Grüneisen parameter is −d ln ν/d ln V, and a slope is that times the frequency over the bulk modulus, both at zero pressure and 0 K.", "Polar modes are taken at their transverse frequencies.", "In our tests, two codes' Grüneisen parameters differed by up to 0.15 for lines above 170 cm⁻¹, and mostly by up to 0.4 for those from 90 to 150, and none under 90 was compared.", "The remaining notes are on the crystal's structure and ground state.", "The gap in r²SCAN is typically 20 to 30% too narrow, by our tests."], "values": {"highest_mode_slope_cm-1_per_GPa": 4.2, "highest_mode_gruneisen_parameter": 1.18, "least_gruneisen_parameter_of_modes_from_50_cm-1": 0.17, "modes": [{"frequency_cm-1": 197, "symmetry": "T1", "allowed_in": "neither Raman nor infrared", "gruneisen_parameter": 0.17, "slope_cm-1_per_GPa": 0.2, "kinetic_energy_and_motion": "Ga 93%"}, {"frequency_cm-1": 242, "symmetry": "T2", "allowed_in": "Raman and infrared", "gruneisen_parameter": 0.31, "slope_cm-1_per_GPa": 0.4, "kinetic_energy_and_motion": "Ga 72%, Al 19%"}, {"frequency_cm-1": 420, "symmetry": "T2", "allowed_in": "Raman and infrared", "gruneisen_parameter": 0.91, "slope_cm-1_per_GPa": 1.9, "kinetic_energy_and_motion": "Ga 46%, Al 40%"}, {"frequency_cm-1": 572, "symmetry": "T2", "allowed_in": "Raman and infrared", "gruneisen_parameter": 1.39, "slope_cm-1_per_GPa": 4.0, "kinetic_energy_and_motion": "N 82%; stretches Ga–N"}, {"frequency_cm-1": 607, "symmetry": "T1", "allowed_in": "neither Raman nor infrared", "gruneisen_parameter": 1.5, "slope_cm-1_per_GPa": 4.5, "kinetic_energy_and_motion": "N 93%; stretches Ga–N"}, {"frequency_cm-1": 662, "symmetry": "T2", "allowed_in": "Raman and infrared", "gruneisen_parameter": 1.57, "slope_cm-1_per_GPa": 5.2, "kinetic_energy_and_motion": "N 76%, Al 24%; stretches Al–N"}, {"frequency_cm-1": 692, "symmetry": "E", "allowed_in": "Raman", "gruneisen_parameter": 1.26, "slope_cm-1_per_GPa": 4.4, "kinetic_energy_and_motion": "N 100%; stretches Ga–N"}, {"frequency_cm-1": 712, "symmetry": "A1", "allowed_in": "Raman", "gruneisen_parameter": 1.18, "slope_cm-1_per_GPa": 4.2, "kinetic_energy_and_motion": "N 100%; stretches Al–N"}], "bulk_modulus_GPa": 200}, "structure": {"cell": {"a": 4.466}, "sites": [["Ga", "3c", 0, 0.5, 0.5], ["Al", "1a", 0, 0, 0], ["N", "4e", 0.2447, 0.2447, 0.2447]], "relaxed_in": "r²SCAN", "starting_structure": "a calculated one from the Open Quantum Materials Database"}, "ground_state": {"method": "r²SCAN", "program": "dft", "energy_above_hull_meV_per_atom": 12, "magnetic_order": "none"}, "notes_on_the_results": {"notes": ["A separate calculation of its harmonic spectrum, by frozen waves, found no imaginary mode at its own wavevectors.", "The remaining notes are on the crystal's structure and ground state.", "Another structure of this formula, one from the Materials Project in space group Pm, lies 8 meV per atom below the crystal."]}, "run_times": {"this_property": ["r²SCAN relaxation in a fixed cell, 3 runs (8 atoms, 500 k-points): from 7 s (1 step) to 9 s (2 steps) on 4 vCPUs (AMD EPYC), summing to 24 s.", "r²SCAN DFPT Γ-point phonons with their ground state, 3 runs (8 atoms, 256 k-points): 9 to 12 s each on 16 vCPUs (AMD EPYC), summing to 32 s.", "Together these used 10 vCPU-minutes."]}}